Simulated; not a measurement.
{"material": "amorphous Sb₆₀Se₂₀Te₂₀", "family": "selector and phase-change alloys", "design": {"base": "Sb", "second": "Se", "second_percent": 20, "third": "Te", "third_percent": 20, "fourth": null, "fourth_percent": 0}, "nominal_atomic_percent": {"Sb": 60.0, "Se": 20.0, "Te": 20.0}, "method": "A learned potential (a NEP) cooled 6 melts of about 100 atoms (starting temperature 1200 K) at 0.7 to 2.1 K/ps, under 0.3 GPa, and another, PET-MAD, annealed them. r²SCAN+rVV10 then relaxed each glass's atoms and volume at 0 K. The melts were cooled under a load, which was chosen to bring six trial glasses near their measured densities. So fast a quench leaves more disorder than a real glass has, and the composition may really crystallise or unmix. The cells were relaxed in r²SCAN+rVV10 at one k-point, without spin, first by VASP and then more tightly by our DFT code, which moved a cell's atoms by up to 0.31 Å. The density, the neighbours, the spectrum and HSE06's levels are our DFT code's, of the cells as it left them. The moduli, the formation energy and any dielectric constant are VASP's, of the cells as VASP had left them. A cell counts as relaxed if no force is over 0.15 eV/Å. A learned potential proposes how the ions follow a strain or a field, and directions in which it slides are pinned. That can leave one cell's modulus a fifth too high. The moduli are Voigt's averages, an upper bound. Neighbours are counted within 0.4 Å of the sum of their covalent radii but not across four-membered rings, and their means are over the atoms. The mean bond length averages each kind of bond's median. The formation energy is from the elements' crystals and molecules, whose runs had their own cutoff and k-meshes, with no correction. The electrons' responses are plain r²SCAN's. The spectrum is our DFT code's, of independent electrons on a 2×2×2 mesh, with the empty bands raised by HSE06's shift. Tauc's line is fitted where α is 100,000 to 400,000 per cm. The index is at 1550 nm, from that spectrum alone. The index leaves out the defects' absorption, below the Tauc gap or under 0.25 eV in r²SCAN. A nearly gapless cell's index can be a fifth from the others'. In plain r²SCAN the mean gap of the cells is 0.46 eV at Γ, but 0.24 eV on the spectrum's mesh, so a gap at Γ can overstate a cell's band gap.", "check_against_measurements": {"summary": "Against measurements on chalcogenide films and glasses, this method's mean error, and its root-mean-square error in a change, were: density 3% low and 4% (32 cases, and 1 with no value); Young's modulus 14% low and 20% (32 cases); index 7% high and 11% (18 cases); dielectric constant κ 4% high and 24% (8 cases, and 2 with no value); Tauc gap 22% low and 29% (27 cases). Over amorphous materials of all sorts, they were 1% high and 2% for 50 bond lengths, and 1% high and 13% for 53 coordination numbers. Between like materials the Tauc gap did no better than predicting no change. There were too few cases to judge dielectric constant κ. No formation energy or thermal conductivity was compared. The check didn't have our DFT code's relaxation, spectra and levels, so the errors with those are untested.", "properties": {"density": {"bar": "met", "least_change_taken_as_resolved": "10%"}, "Young's modulus": {"bar": "missed, with an error in a change of 20%, against a bar of 13% and 44% for predicting no change", "least_change_taken_as_resolved": "22%"}, "refractive index": {"bar": "missed, with an error in a change of 11%, against a bar of 3.5% and 22% for predicting no change", "least_change_taken_as_resolved": "13%"}, "mean bond length": {"bar": "missed, with an error in a change of 2.7% among films, against a bar of 2% and 22% for predicting no change", "least_change_taken_as_resolved": "4%"}, "mean coordination number": {"bar": "missed, with an error in a change of 13% (15% among films), against a bar of 10% and 69% for predicting no change", "least_change_taken_as_resolved": "17%"}}, "failed": {"Tauc gap, between like materials": "an error in a change of 29%, against a bar of 9% and 24% for predicting no change"}}, "density_g_per_cm3": {"mean": 5.835, "standard_error": 0.012, "cells": 6}, "youngs_modulus_gpa": null, "refractive_index": {"mean": 5.081, "standard_error": 0.045, "cells": 6}, "tauc_gap_ev": {"mean": 0.522, "standard_error": 0.035, "cells": 6}, "mean_coordination": {"mean": 2.737, "standard_error": 0.02, "cells": 6}, "mean_bond_length_angstrom": {"mean": 2.817, "standard_error": 0.003, "cells": 6}, "formation_energy_ev_per_atom": {"mean": -0.009, "standard_error": 0.003, "cells": 6}, "reuss_lower_bound_on_youngs_modulus_gpa": null, "neighbours": {"Sb": {"Sb": {"number": 1.783, "median_distance_angstrom": 2.915}, "Se": {"number": 0.694, "median_distance_angstrom": 2.641}, "Te": {"number": 0.694, "median_distance_angstrom": 2.868}}, "Se": {"Sb": {"number": 2.083, "median_distance_angstrom": 2.641}}, "Te": {"Sb": {"number": 2.083, "median_distance_angstrom": 2.868}}}, "spectrum": {"note": "Near and below the gap it includes the defect states that so fast a quench leaves. There one cell's transition can dominate, and so coarse a mesh can exaggerate it. Points that those lowest transitions dominate are left out.", "photon_energy_ev": [1.0, 1.5, 2.0, 2.5, 3.0, 3.5], "epsilon_2": [10.003, 17.074, 20.781, 21.695, 20.226, 17.213]}, "each_cells_hse06_gap_between_levels_at_gamma_ev": [0.691, 0.678, 0.714, 0.775, 0.678, 0.386], "hse06_shift_of_the_spectrum_ev": 0.235, "each_cells_refractive_index": [5.172, 5.163, 4.991, 5.177, 5.072, 4.935], "notes_on_the_results": {"why_null": "Values of youngs_modulus_gpa and reuss_lower_bound_on_youngs_modulus_gpa that aren't known to be sound are left out.", "remarks": ["2 of the 6 melts showed Bragg peaks at first, and ended amorphous only when cooled again, faster.", "Cell 1 gave no response to a field. As VASP had left it, its electrons didn't converge along every axis, and its response is left out.", "Cell 2 gave no response to a field. The electrons didn't reach self-consistency.", "Cell 3 gave no response to a field. The electrons didn't reach self-consistency.", "Cell 4 gave no response to a field. The electrons didn't reach self-consistency.", "HSE06's highest filled and lowest empty levels at Γ may be a defect's.", "HSE06's shift is how much further apart it puts the six levels on each side of the gap, on average, than r²SCAN does.", "Tauc's line is fitted to the cells' mean r²SCAN spectrum of independent electrons, raised by HSE06's shift, where α is 100,000 to 400,000 cm⁻¹.", "The cells that have a spectrum have a mean density of 5.835 g/cm³.", "These cells' mean spectrum absorbs at the index's wavelength (α is about 50,000 cm⁻¹), so that figure is the real part."]}, "run_times": ["melt and quench on a learned NEP in LAMMPS, and an anneal on PET-MAD-S 1.6, 6 runs (100 atoms): 727 to 1,732 s each on 4 vCPUs (AMD EPYC, Intel Xeon).", "r²SCAN+rVV10 relaxation in our DFT code, 6 runs (100 atoms): 98 to 149 s each on 8 vCPUs (AMD EPYC).", "r²SCAN optical spectrum and HSE06 levels in our DFT code, 6 runs (100 atoms): 118 to 146 s each on 16 vCPUs (AMD EPYC)."]}